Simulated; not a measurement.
{"series": "Knocking Al off fluorinated α-Al₂O₃(0001), with 15.3 bridging F per nm², from atom 98", "what_changes": "the kick's angle from the normal, at one azimuth", "about": "These values are gathered from the members' own records, and the series may have further members that aren't given here. A pair of members is compared in the methods that have both. The methods disagree on it if two put it in opposite orders, each by more than any stated margin, and it's otherwise too close to tell if one is within that margin. Signs are counted likewise. A percentage is null where the mean size is within the margin. Agreement between methods doesn't show that they're right.", "quantities": [{"quantity": "the least kick that takes it off, in eV", "methods_and_checks": ["Molecular dynamics in r²SCAN in VASP, on few k-points, with each threshold found to within 3%. Where surfaces are compared, each has one site, chosen for its few bonds to the host, and beside a foreign atom if any is. It needn't be the easiest site. A group's atoms all get the same velocity, and the threshold for a recoil of just one of them could be quite different. A sample was searched again in other functionals. Three thresholds in r²SCAN were checked against electron-beam damage. A threshold's largest part is the energy to free an atom, which was checked by 24 elements' cohesive energies, without zero-point or spin–orbit terms. In r²SCAN those are a mean of 0.36 eV (6%) off, and the differences between elements 0.51 eV (25%), of which 94% have the right sign. The three thresholds meet the marks that were set beforehand, and those differences miss theirs, of 20%. Neither check has a surface of this sort, so it's unchecked."], "members": [{"member": "0°", "note": "AlF₃ leaves. Its own record lists doubts.", "r²SCAN": 6.21}, {"member": "25°", "note": "AlF₃ leaves. Its own record lists doubts.", "r²SCAN": 8.63}, {"member": "50°", "note": "AlF₃ leaves. Its own record lists doubts.", "r²SCAN": 21.8}]}, {"quantity": "the frozen removal energy, in eV", "methods_and_checks": ["In VASP, on few k-points. The energy to take the kicked atoms far away with every atom frozen, theirs and the slab's, as single points on the r²SCAN structure. The slab and the free atoms are each neutral, and each the lowest that a few starting spins led to. The other methods start from r²SCAN's electronic states, and only rVV10 has long-range dispersion. Nothing relaxes, so it's more than a desorption energy. It can't be measured."], "members": [{"member": "0°", "note": "Its own record lists doubts.", "r²SCAN": 19.0, "r²SCAN+rVV10": 19.16, "PBEsol": 18.35, "RPBE": 16.65, "HSE06": 19.45}, {"member": "25°", "note": "Its own record lists doubts.", "r²SCAN": 19.0, "r²SCAN+rVV10": 19.16, "PBEsol": 18.35, "RPBE": 16.65, "HSE06": 19.45}, {"member": "50°", "note": "Its own record lists doubts.", "r²SCAN": 19.0, "r²SCAN+rVV10": 19.16, "PBEsol": 18.35, "RPBE": 16.65, "HSE06": 19.45}], "agreement": {"margin": 0.1, "all methods": {"on_each_member's_sign": {"agree": 3, "disagree": 0}, "on_each_pair's_order": {"agree": 0, "disagree": 0, "too_close_to_tell": 3}}, "r²SCAN+rVV10 against r²SCAN": {"on_each_member's_sign": {"agree": 3, "disagree": 0}, "on_each_pair's_order": {"agree": 0, "disagree": 0, "too_close_to_tell": 3}, "mean_difference": 0.16, "mean_absolute_difference_as_percent_of_the_mean_size": 0.8, "mean_absolute_difference_in_changes_between_members_as_percent_of_their_mean_size": null}, "PBEsol against r²SCAN": {"on_each_member's_sign": {"agree": 3, "disagree": 0}, "on_each_pair's_order": {"agree": 0, "disagree": 0, "too_close_to_tell": 3}, "mean_difference": -0.65, "mean_absolute_difference_as_percent_of_the_mean_size": 3.4, "mean_absolute_difference_in_changes_between_members_as_percent_of_their_mean_size": null}, "RPBE against r²SCAN": {"on_each_member's_sign": {"agree": 3, "disagree": 0}, "on_each_pair's_order": {"agree": 0, "disagree": 0, "too_close_to_tell": 3}, "mean_difference": -2.35, "mean_absolute_difference_as_percent_of_the_mean_size": 12.4, "mean_absolute_difference_in_changes_between_members_as_percent_of_their_mean_size": null}, "HSE06 against r²SCAN": {"on_each_member's_sign": {"agree": 3, "disagree": 0}, "on_each_pair's_order": {"agree": 0, "disagree": 0, "too_close_to_tell": 3}, "mean_difference": 0.45, "mean_absolute_difference_as_percent_of_the_mean_size": 2.4, "mean_absolute_difference_in_changes_between_members_as_percent_of_their_mean_size": null}}}]}